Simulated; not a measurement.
{"formula": "ScW2Tc3", "space_group": "P4/mmm", "property": "plasma frequency and Fermi velocity", "method": {"name": "r²SCAN", "program": "The DFT code and BoltzTraP2 26.3.1", "known_error": "In our tests on 28 metals, its plasma frequencies missed the measured ones by 13% in the median and were mostly too high, most of all in the magnets Fe and FeSn, at 1.7 and 2.6 times the measured."}, "notes": ["BoltzTraP2 interpolated the bands from 216 irreducible k-points. The sums over the Fermi surface are at 300 K, without spin–orbit coupling. The plasma frequency is Drude's, unscreened. All electrons are taken to have one mean free path λ, which isn't calculated. Correlations that make electrons heavier are left out."], "structure": {"cell": {"a": 3.13, "c": 9.623}, "sites": [["Sc", "1a", 0, 0, 0], ["W", "2g", 0, 0, 0.3329], ["Tc", "1d", 0.5, 0.5, 0.5], ["Tc", "2h", 0.5, 0.5, 0.1842]], "relaxed_in": "r²SCAN", "starting_structure": "a calculated one from the Open Quantum Materials Database"}, "values": {"plasma_frequency_eV": 3.8, "rms_fermi_velocity_1e5_m_per_s": 5.33, "resistivity_times_mean_free_path_1e-16_ohm_m2": 20.0, "lowest_plasma_frequency_eV": 3.07, "highest_plasma_frequency_eV": 4.11, "resistivity_times_mean_free_path_along_best_axis_1e-16_ohm_m2": 17.5, "resistivity_times_mean_free_path_along_worst_axis_1e-16_ohm_m2": 28.1}, "ground_state": {"method": "r²SCAN", "program": "dft", "energy_above_hull_meV_per_atom": 0, "magnetic_order": "none"}, "notes_on_the_results": {"notes": ["The plasma frequency is 4.11 eV in the ab plane and 3.07 along c, with a root mean square of 3.80. On their own k-mesh, these sums have 0.31 states per eV and atom at the Fermi level.", "The resistivity times λ is 17.5 × 10⁻¹⁶ Ω m² in the ab plane and 28.1 along c, with a harmonic mean of 20.0."]}, "run_times": {"this_property": ["r²SCAN single point with band energies, 3 runs (6 atoms, 486 k-points): from 12 s (bands at 90 k-points) to 50 s (bands at 216 k-points) on 4 vCPUs (Intel Xeon), summing to 94 s.", "BoltzTraP2, band interpolation and Boltzmann transport, 2 runs (6 atoms, 7 bands): 6 s (90 irreducible k-points) and 7 s (216 irreducible k-points) on 4 vCPUs (Intel Xeon).", "Together these used 7.1 vCPU-minutes."]}}